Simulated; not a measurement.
{"property": "capture of carriers at a defect's level", "host": "α-quartz SiO₂", "formula": "SiO2", "space_group": "P3_221", "defect": "Zr on a site of Si next to a vacancy of Si", "symbol": "Zr_Si–v_Si", "level": "(+1/0)", "series": ["Capture at the levels of Zr_Si–v_Si in α-quartz SiO₂", "Capture at the (+1/0) level of Zr_Si in α-quartz SiO₂, alone and with a neighbouring defect", "Capture at the (+1/0) level of v_Si in α-quartz SiO₂, alone and with a neighbouring defect"], "method": "Every value is calculated by DFT, and not measured, in our plane-wave PAW DFT code. Each is under its method's name: the screened hybrid HSE06; DD-r²SCAN, which is r²SCAN with a share of 1/ε∞ = 0.417 of unscreened exact exchange; the middle-range hybrid HISS; or plain r²SCAN, whose gap is too narrow. The cell has 144 sites, on r²SCAN's lattice, with one mean-value k-point and smooth cutoffs centred on 510 eV (HSE06 and HISS) and 540 eV (DD-r²SCAN and r²SCAN). Each charge's start came from a search of many sites, shapes and spins in r²SCAN and HSE06, on an earlier build. HSE06 relaxed those starts. To find two states that a downhill path joins, one charge's structure is then given the other charge and relaxed. Each method relaxed both states at those spins, and followed each along the line through the minima, with closed shells kept unpolarised. Lower electronic states were searched for at both minima's structures, and not at the other points. The points take a looser SCF tolerance than the default, which moved a test's energy by under 0.2 meV. Where the carrier leaves its orbital on the defect, the difference of the two curves is extended as a straight line. Levels have Kumagai and Oba's correction (Phys. Rev. B 89, 195205), and count from that method's own band edges. The ions beyond the cell are added, as a second vibration that a point charge displaces, to the relaxation energies, Huang–Rhys factors, light, barriers and cross-sections. Cross-sections follow Alkauskas, Yan and Van de Walle (Phys. Rev. B 90, 075202), on each method's anharmonic curves. All take HSE06's electron–phonon coupling with the bands within 26 meV of the edge, uncorrected for the cell's charge, and a point charge's Sommerfeld factor at HSE06's harmonic mean mass. That analysis is by our own code. There is no spin–orbit coupling, dispersion term, vibrational entropy or narrowing of the gap by vibrations.", "lab_check": {"result": "This kind missed most of the marks that were set before it was compared with measurements. Only its levels passed. The figures are HSE06's, mostly for Si, Ge and GaN, and no gate oxide or silicon nitride was checked.", "levels": "Passed in HSE06 and DD-r²SCAN, and missed in the other two. 55 of 57 were found, and missed by 0.13 eV on average (10% of the gap), and by up to 0.67. DD-r²SCAN's missed by 0.13, HISS's by 0.18 and r²SCAN's by 0.28. Differences within a host missed by 0.14 eV, which is 90% of their mean size, though those over 0.2 eV had the right sign in 93% of pairs. The only three in oxides (Ga₂O₃ and ZnO) were all about 0.4 eV too shallow (34 to 71% of their depth). HSE06's gaps of GaN and AlN are 8% too narrow, and the other hybrids' 5 to 16% too wide. Oxides' gaps may be further off.", "relaxation_energies": "Missed. 20 were too large by 0.17 eV on average (53% of the measured mean), as an offset and not a factor, and the other hybrids' were larger still. In GaN about 0.07 eV of that comes from how the measured ones are defined. Changes within a host were good to 28%, and those over 0.1 eV had the right sign in 96% of pairs. Ten phonon energies were 37% too low, largely as they leave out the ions beyond the cell.", "light": "Missed. All 16 energies were too low, by 0.45 eV on average (17%; DD-r²SCAN's missed by 12% and HISS's by 11%) and by up to 1.3 in ZnO, though changes over 0.2 eV within a host all had the right sign. Ten widths in GaN were within 11% on average, but their order was unreliable.", "cross_sections": "Missed badly. 30 of 44 got a value. The 16 that release under three times their relaxation energy were off by a median factor of 10, and by up to 10⁵. The other 14 were off by a median factor of about 6,000, and by up to 10¹⁰ or more, nearly all too low, as were all 7 at attractive centres.", "barriers": "Missed. The cross-sections' own had a value for only 11, which missed by 0.02 eV on average, or as much as their size. Of the 16 classical barriers on the curves, 8 were under 0.1 eV, and the rest were 0.12 to 2.3 eV. So a high barrier or a small cross-section here doesn't show that the real capture is slow."}, "known_error": "A random sample, of 69 levels of 25 defects, was repeated in HSE06 in a cell about twice as large, at one k-point. In gaps over 2 eV the levels moved by 0.3% of the gap on average, the relaxation energies by 1.5% of their mean and the barriers by 5% of theirs. In narrower gaps those were 1.3%, 7% and 27%, the last mostly in a few cases. Cross-sections typically moved under twofold, but at worst by over 10⁵ (in Ge). By the later, fuller set of those repeats, about one in nine distances between the minima, and one in seven Huang–Rhys factors, moved by 10% or more. Searching 26 crossings in all coordinates changed their barriers by about 20% of their mean, and lowered 5 by over 0.1 eV. In a small cell, VASP's HSE06 repeated 172 sums of the two relaxation energies to 0.3% of their mean in the wider gaps, and to 0.5% in the narrower. In one more it ended in another electronic state, and was 55% higher. A barrier that rests on an extended curve is rough. Searching 61 defects again, with three times the random moves, found a lower state at 7 of their 183 stable charges (4%).", "definitions": "Q is the mass-weighted distance along the straight line from the higher charge's minimum (x = 0) to the lower's (x = 1). A charge's relaxation energy is its energy at the other's structure above its own minimum. Its phonon energy is from the cell's curvature along Q about that minimum, and its Huang–Rhys factor counts the phonons in its relaxation. A barrier on the curves is the least classical energy at which the two states meet, with the carrier at its band's edge. Tunnelling or a crossing off the line can make a real activation energy far lower, and a repulsive centre's field adds to it. Marcus's is (released − λ)²/4λ, for the mean relaxation energy λ, where the two are within twofold. A capture is inverted if it releases more than the final charge's relaxation energy. Light's energies are vertical ones, between the level and that band's edge. They're given where they lie in the gap and both charges keep the carrier on the defect, and don't show that it glows. A width is at half height, for a Gaussian. It takes one vibration along the line for all those in the cell, and so is narrower than they would give wherever soft and stiff ones both take part. A cross-section is for direct capture by many phonons alone, into one final structure, and is the coefficient over √(3kT/m), with the density-of-states mass. It leaves out capture through excited or hydrogen-like states, other vibrations, Auger capture and light, so a real one can be far larger. The carrier is taken to be in its band, though many oxides trap holes by themselves. A host's atom between the sites, with an empty site beside it, has sometimes just swung aside by about 1 Å, with its bonds whole. A small v is a vacancy.", "notes_with_values_in_HSE06_unless_they_name_another_method": ["Some of these results are doubtful; see the notes after them."], "band_gap_eV": {"HSE06": 7.82, "DD-r²SCAN": 10.58, "HISS": 8.97, "r²SCAN": 6.61}, "level_above_valence_band_eV": {"HSE06": 1.08, "DD-r²SCAN": 2.84, "HISS": 1.69, "r²SCAN": 0.32}, "distance_between_the_minima_u½Å": {"HSE06": 4.49, "DD-r²SCAN": 4.56, "HISS": 4.5, "r²SCAN": 4.06}, "longest_move_of_an_atom_Å": {"HSE06": 0.28, "DD-r²SCAN": 0.29, "HISS": 0.29, "r²SCAN": 0.26}, "part_of_each_relaxation_energy_from_ions_beyond_the_cell_eV": 0.33, "states": [{"charge": 1, "net_spin_μB": 1, "structure_in_HSE06": "One O lies between the sites, with 2 O at 1.41 to 1.43 Å and 1 Zr at 2.44 Å. One Zr lies 0.67 Å from a 4-fold site of Si, with 6 O at 1.89 to 2.75 Å. A 4-fold site of Si is empty, 1.30 Å from the O and 2.41 Å from the Zr. Those two atoms are 2.44 Å apart.", "relaxation_is_a_rough_one_from_an_extended_curve_in": "HSE06 and r²SCAN", "relaxation_energy_eV": {"HSE06": 1.48, "DD-r²SCAN": 1.93, "HISS": 1.77, "r²SCAN": 1.1}, "phonon_energy_meV": {"HSE06": 21, "DD-r²SCAN": 23, "HISS": 23, "r²SCAN": 21}, "Huang_Rhys_factor": {"HSE06": 56.0, "DD-r²SCAN": 73.0, "HISS": 66.0, "r²SCAN": 40.0}}, {"charge": 0, "net_spin_μB": 0, "structure_in_HSE06": "One O lies between the sites, with 2 O at 1.41 to 1.43 Å and 1 Zr at 2.52 Å. One Zr lies about midway between a 4-fold site of Si and a 2-fold site of O, both empty, with 6 O at 1.89 to 2.84 Å. A 4-fold site of Si is empty, 1.27 Å from the O and 2.27 Å from the Zr. Those two atoms are 2.52 Å apart.", "relaxation_energy_eV": {"HSE06": 1.96, "DD-r²SCAN": 2.13, "HISS": 2.08, "r²SCAN": 1.71}, "phonon_energy_meV": {"HSE06": 32, "DD-r²SCAN": 33, "HISS": 33, "r²SCAN": 31}, "Huang_Rhys_factor": {"HSE06": 54.0, "DD-r²SCAN": 57.0, "HISS": 56.0, "r²SCAN": 47.0}}], "electron_capture": {"reaction": "Zr_Si–v_Si(+1) + e⁻ → Zr_Si–v_Si(0)", "centre": "attractive", "energy_released_eV": {"HSE06": 6.74, "DD-r²SCAN": 7.74, "HISS": 7.28, "r²SCAN": 6.29}, "barrier_on_the_curves_eV": {"HSE06": "over 2.5", "DD-r²SCAN": "over 2.5", "HISS": "over 2.5", "r²SCAN": "over 2.5"}, "Marcus's_barrier_eV": {"HSE06": "over 2.5", "DD-r²SCAN": "over 2.5", "HISS": "over 2.5", "r²SCAN": "over 2.5"}, "emitted_light_eV": {"HSE06": 4.78, "DD-r²SCAN": 5.61, "HISS": 5.2, "r²SCAN": 4.58}, "its_width_at_0_K_eV": {"HSE06": 0.65, "DD-r²SCAN": 0.67, "HISS": 0.67, "r²SCAN": 0.65}, "absorbed_light_that_frees_the_carrier_eV": {"DD-r²SCAN": 9.67}, "doubts_on_the_cross_section": "In HSE06 the capture releases over three times its relaxation energy, where one vibration gives far too little, and other routes usually take over. The coupling along the line is very weak, as it is where symmetry forbids it, so other vibrations, or a band just past the edge, may carry the capture. An attractive centre often captures much faster through its hydrogen-like states.", "direct_multiphonon_cross_section_at_300_K_cm²": {"HSE06": "under 1e-24", "DD-r²SCAN": "under 1e-24", "HISS": "under 1e-24", "r²SCAN": "under 1e-24"}, "in_HSE06": {"coupling_eV_per_u½Å": 0.0038, "coupling_taken_at": "Zr_Si–v_Si(+1)", "Sommerfeld_factor_at_300_K": 25.0}}, "hole_capture": {"reaction": "Zr_Si–v_Si(0) + h⁺ → Zr_Si–v_Si(+1)", "centre": "neutral", "energy_released_eV": {"HSE06": 1.08, "DD-r²SCAN": 2.84, "HISS": 1.69, "r²SCAN": 0.32}, "barrier_rests_on_an_extended_curve_in": "HSE06, DD-r²SCAN, HISS and r²SCAN", "barrier_on_the_curves_eV": {"HSE06": 0.04, "HISS": 0.0}, "Marcus's_barrier_eV": {"HSE06": 0.06, "DD-r²SCAN": 0.08, "HISS": 0.01, "r²SCAN": 0.21}, "emitted_light_eV": {"DD-r²SCAN": 0.91}, "its_width_at_0_K_eV": {"DD-r²SCAN": 0.66}, "absorbed_light_that_frees_the_carrier_eV": {"HSE06": 3.04, "DD-r²SCAN": 4.97, "HISS": 3.77, "r²SCAN": 2.03}, "doubts_on_the_cross_section": "A value over 1.0e-14 cm² passes what s-wave scattering allows at 300 K, so it only shows that the capture is very fast.", "direct_multiphonon_cross_section_at_300_K_cm²": {"HSE06": 5.1e-15, "DD-r²SCAN": 4.5e-16, "HISS": 1.2e-14, "r²SCAN": 4.3e-17}, "its_range_among_the_hybrids_in_decades": 1.4, "in_HSE06": {"coupling_eV_per_u½Å": 0.013, "coupling_taken_at": "Zr_Si–v_Si(+1)", "Sommerfeld_factor_at_300_K": 1.0, "coefficient_at_300_K_cm³_per_s": 2.9e-08, "cross_section_cm²": {"150 K": 6.5e-15, "450 K": 4.4e-15}, "its_activation_energy_near_300_K_eV": -0.01}}, "agreement_between_methods": {"the_level_lies": {"in the gap's lower half": "HSE06, DD-r²SCAN, HISS and r²SCAN"}, "the_lower_barrier_on_the_curves_is": {"the hole's": "HSE06, DD-r²SCAN, HISS and r²SCAN"}, "the_electron's_capture_is": {"inverted": "HSE06, DD-r²SCAN, HISS and r²SCAN"}, "the_hole's_capture_is": {"not inverted": "HSE06, HISS and r²SCAN", "inverted": "DD-r²SCAN"}, "range_of_λ_among_the_hybrids_as_percent_of_its_mean": 16}, "atoms_in_HSE06": {"orbital_that_takes_the_carrier": "By Löwdin's projections at x = 0.5 and one k-point, which can make like atoms differ, it has 74% on O4 (mostly p) and 10% on O9 (mostly p), and 1% on the half of the atoms that is furthest from the defect.", "bonds_and_near_distances_that_change_most_Å_from_+1_to_0": ["O4–Zr1 2.516 → 2.063", "O7–Zr1 1.932 → 2.055", "O2–Zr1 2.747 → 2.843", "Si1–O4 1.685 → 1.599", "O1–Zr1 2.439 → 2.517", "O4–O2 2.669 → 2.741", "Si1–O8 1.601 → 1.643", "O4–O3 2.698 → 2.736"], "columns": "atom | place at x = 0, in Å from the defect's middle | move to x = 1, in Å | moments at x = 0 and 1, in μB | Bader charges likewise", "nearest_atoms": ["O1 | 0.22 0.99 -0.13 | -0.07 0.05 -0.03 | 0.00 0.00 | -0.14 -0.12", "Zr1 | 0.51 -1.25 0.77 | -0.21 -0.09 -0.16 | 0.01 0.00 | 2.72 2.75", "O2 | -1.08 0.97 0.47 | -0.08 0.12 -0.06 | 0.01 0.00 | -0.78 -0.79", "O3 | 0.08 0.95 -1.54 | -0.05 0.08 -0.03 | 0.02 0.00 | -0.75 -0.77", "O4 | -1.32 -1.28 -0.96 | 0.18 -0.06 0.09 | 0.82 0.00 | -0.90 -1.53", "O5 | 0.88 -2.81 -0.24 | 0.07 -0.12 0.05 | 0.01 0.00 | -1.45 -1.47", "O6 | -0.52 -2.04 2.16 | -0.03 -0.08 0.00 | 0.00 0.00 | -1.45 -1.48", "O7 | 2.13 -1.22 1.81 | -0.13 0.09 -0.09 | 0.00 0.00 | -1.47 -1.54", "Si1 | -1.64 -2.10 -2.40 | 0.05 0.01 0.18 | 0.03 0.00 | 3.33 3.33", "Si2 | 3.11 -1.83 2.97 | -0.13 0.11 -0.10 | 0.00 0.00 | 3.34 3.33", "O8 | -2.73 -1.39 -3.33 | 0.03 0.03 0.15 | 0.01 0.00 | -1.67 -1.67", "O9 | -2.17 -3.46 -1.74 | -0.06 -0.07 -0.08 | 0.09 0.00 | -1.62 -1.68", "O10 | 3.21 -0.75 4.18 | -0.07 0.09 -0.07 | 0.00 0.00 | -1.67 -1.68"]}, "curves_in_HSE06": {"columns": "x | Q in u½Å | the cell's energy in eV above its own minimum, of Zr_Si–v_Si(+1) | of Zr_Si–v_Si(0). Brackets mark a point that the curve leaves out, as one charge's electrons are changing their state there or before it, and a dash one that wasn't obtained.", "points": ["-1.58 | -7.07 | 2.607 | 7.728", "-1.16 | -5.19 | 1.403 | 5.758", "-0.75 | -3.37 | 0.594 | 4.090", "-0.35 | -1.56 | 0.131 | 2.672", "0.00 | 0.00 | 0.000 | 1.626", "0.25 | 1.12 | 0.071 | 0.995", "0.50 | 2.24 | 0.290 | 0.486", "0.75 | 3.36 | 0.642 | 0.135", "1.00 | 4.49 | (0.969) | 0.000", "1.26 | 5.66 | (1.192) | 0.189", "1.46 | 6.53 | – | 0.637", "1.65 | 7.40 | – | 1.442", "1.84 | 8.23 | – | 2.648"]}, "host_crystal": {"primitive_cell_Å": ["4.9192 0.0000 0.0000", "-2.4596 4.2602 0.0000", "0.0000 0.0000 5.4160"], "supercell_matrix": [[-2, 1, 0], [-2, -3, 0], [2, 1, 2]], "nearest_image_Å": 13, "means_over_directions_in_r²SCAN": {"optical_permittivity": 2.4, "static_permittivity": 4.5, "mean_longitudinal_optical_phonon_meV": 124}, "masses_of_one_band_and_valley_in_HSE06": {"electron": {"density_of_states": 0.49, "harmonic_mean": 0.49}, "hole": {"density_of_states": 4.2, "harmonic_mean": 3.0}}}, "notes_on_the_results": {"notes_with_values_in_HSE06_unless_they_name_another_method": ["In HISS the carrier changes its orbital on the defect between the minima. The curves keep to one orbital, so barriers beyond that change are less sure.", "A level that involves a strongly relaxed state can depend on the cell. "]}, "run_times": ["HSE06 relaxation and search for lower electronic states in our DFT code, 3 runs (143 atoms): 17 to 47 s each on one H100.", "HSE06 in our DFT code: both charges' relaxations, the points of both curves, and the searches for lower electronic states (143 atoms): 158 s on one H100.", "HSE06 relaxation of the perfect supercell, and band edges in the primitive cell, in our DFT code (144 atoms): 15 s on one H200.", "HSE06 electron–phonon couplings with the band edges in our DFT code (143 atoms): 116 s on one H100.", "DD-r²SCAN in our DFT code: both charges' relaxations, the points of both curves, and the searches for lower electronic states (143 atoms): 242 s on one H100.", "DD-r²SCAN relaxation of the perfect supercell, and band edges in the primitive cell, in our DFT code (144 atoms): 14 s on one H200.", "HISS in our DFT code: both charges' relaxations, the points of both curves, and the searches for lower electronic states (143 atoms): 214 s on one H100.", "HISS relaxation of the perfect supercell, and band edges in the primitive cell, in our DFT code (144 atoms): 24 s on one H200.", "r²SCAN in our DFT code: both charges' relaxations, the points of both curves, and the searches for lower electronic states (143 atoms): 629 s on 32 vCPUs (AMD EPYC 9755).", "r²SCAN relaxation of the perfect supercell, and band edges in the primitive cell, in our DFT code (144 atoms): 10 s on 32 vCPUs (AMD EPYC)."]}